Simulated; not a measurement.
{"formula": "Ba2OBrF", "space_group": "P3m1", "property": "refractive index and optical absorption", "method": {"name": "r²SCAN+rVV10 by independent particles, moved to HSE06's gap, without excitons, local fields, phonons or spin–orbit coupling", "program": "dft", "known_error": "In our tests on 54 crystals with direct gaps over 1.2 eV, it missed the refractive index measured below the gap by 3% on average, while Abbe numbers were about a quarter too high, and absorption near the edge was often only half the measured."}, "notes": ["The remaining notes are on the crystal's structure and ground state.", "The gap in r²SCAN+rVV10 is typically 20 to 30% too narrow, by our tests."], "values": {"refractive_index_at_long_wavelengths": 1.76, "electronic_permittivity": 3.11, "refractive_index_at_589_nm": 1.79, "refractive_index_at_589_nm_by_polarisation": {"across c": 1.78, "along c": 1.81}, "birefringence_at_long_wavelengths": 0.031, "birefringence_at_589_nm": 0.032, "abbe_number": 37, "onset_of_direct_absorption_at_1_per_μm_eV": 5.08, "onset_above_band_gap_eV": 0.5, "onset_of_direct_absorption_at_10_per_μm_eV": 5.29, "direct_absorption_at_589_nm_per_μm": 0, "efficiency_of_an_ideal_solar_cell_0.5_μm_thick_by_direct_absorption_percent": 0.0}, "structure": {"cell": {"a": 4.383, "c": 7.82}, "sites": [["Ba", "1a", 0, 0, 0], ["Ba", "1b", "1/3", "2/3", 0.4055], ["O", "1a", 0, 0, 0.3117], ["Br", "1c", "2/3", "1/3", 0.7131], ["F", "1b", "1/3", "2/3", 0.0585]], "relaxed_in": "r²SCAN+rVV10", "starting_structure": "a calculated one from the Alexandria database"}, "ground_state": {"method": "r²SCAN+rVV10", "program": "dft", "energy_above_hull_meV_per_atom": 15, "magnetic_order": "none"}, "notes_on_the_results": {"notes": ["Every transition is moved up by 1.02 eV, which makes the least direct gap 4.82 eV, as in HSE06. The band gap in HSE06 is 4.58 eV, and without phonons nothing is absorbed between the two.", "The transition across r²SCAN+rVV10's least direct gap, at Γ, is weak: its Kane energy 2|p|²/m is 0.38 eV, as a mean over polarisations (0.00 across c and 1.1 along c). The first transition at that point whose mean Kane energy is 1 eV or more lies 0.45 eV higher.", "Some polarisation reaches 1 per μm at 4.93 eV, and at 5.12 eV all of them do, a spread of 0.19 eV. By axis, it is first reached at 5.12 eV across c and 4.93 eV along c.", "Up to 12 eV, the mean ε₂, smoothed by 0.1 eV, has 5 peaks, of which the lowest in energy and the most prominent are 1.4 at 5.8 eV, 3.7 at 8.5 eV, 5.5 at 9.6 eV and 3.9 at 10.4 eV.", "The onsets share the error of HSE06's gap. In our tests on crystals other than halides to which it gave 4 to 6 eV, HSE06 missed 14 measured band gaps by 0.4 eV on average, nearly always too narrow, and 28 edges of absorption by as much, either way.", "The remaining notes are on the crystal's structure and ground state.", "The crystal lies 15 meV per atom above another structure of this formula, one from OQMD in space group Cmme."]}, "run_times": {"this_property": ["HSE06 single point with band energies (5 atoms, 75 k-points, bands at 8 k-points): 14 s on 16 vCPUs (AMD EPYC).", "r²SCAN+rVV10 single point with independent-particle optics (5 atoms, 196 k-points, 55 bands, k·p interpolation between the k-points): 36 s on 4 vCPUs (Intel Xeon).", "r²SCAN+rVV10 single point with independent-particle optics (5 atoms, 196 k-points, 1 k-point for the optics, 23 empty bands): 21 s on 4 vCPUs (Intel Xeon).", "Together these used 7.5 vCPU-minutes."]}}